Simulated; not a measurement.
{"formula": "SrAg4Sn2", "space_group": "P4_2/mnm", "property": "optical response and colour of a metal", "method": {"name": "r²SCAN", "program": "dft", "known_error": "In our tests on 21 metals, its reflectance near 633 nm missed the measured one by 4 percentage points in the median, but by 19 to 28 in copper, TiN and AuAl₂, and in an earlier test by 38 in VN."}, "notes": ["The spectrum is that of independent particles, without local fields or spin–orbit coupling. The free electrons' damping isn't calculated, but taken as 0.1 eV. The transitions between bands are smeared by 0.1 eV, and their lifetimes, which would smooth peaks and dips, are left out.", "A reflectance is a flat surface's at normal incidence, and the colour is that of its mirror reflection in daylight. They and ε are means over polarisations. The film is free-standing and has that mean ε, and the sunlight is AM1.5G. The sphere is far smaller than the wavelength, and a value for a range is a mean over photon energy.", "r²SCAN puts the filled d bands of Ag too high, so any transitions from them begin too low, in a true metal by some tenths of an eV.", "The lowest plasmon is taken as the first energy at which ε₁ rises through zero with an ε₂ under 2, or under 5 if that zero is sharp. The strongest peak of energy loss can lie far higher. Over 8 eV ε₁ often grazes zero, so the plasmon can be many eV wide, and another zero could have counted. Its energy hasn't been tested against measurement."], "values": {"unscreened_plasma_energy_of_free_electrons_eV": 4.2, "least_unscreened_plasma_energy_over_polarisations_eV": 3.8, "polarisation_of_plasmon_and_onset": "along c", "lowest_plasmon_eV": 10.69, "interband_onset_eV": null, "reflectance_percent": {"450 nm": 56, "550 nm": 61, "633 nm": 58, "650 nm": 57}, "permittivity_at_633_nm": {"ε1": -4.4, "ε2": 19}, "interband_ε2": {"0.5 eV": 52, "0.75 eV": 47, "1 eV": 33, "1.25 eV": 25, "1.5 eV": 20, "2 eV": 18, "3 eV": 9.0, "5 eV": 5.0}, "plasmonic_quality_−ε1/ε2_at_633_nm": 0.24, "colour_CIELAB": {"L*": 81, "a*": -2, "b*": 4, "C*": 4}, "sunlight_absorbed_by_an_opaque_piece_percent": 37, "daylight_through_a_10_nm_film_percent": 27, "width_of_hyperbolic_range_eV": 0.0, "absorption_of_a_small_sphere_in_water_um2_per_um3": {"400 to 700 nm": 21, "700 to 1350 nm": 5.8}, "mean_interband_ε2_from_800_to_2500_nm": 35}, "structure": {"cell": {"a": 8.389, "c": 4.532}, "sites": [["Sr", "2a", 0, 0, 0], ["Ag", "8i", 0.1482, 0.5921, 0], ["Sn", "4f", 0.2838, 0.2838, 0]], "relaxed_in": "r²SCAN", "starting_structure": "a calculated one from the Alexandria database"}, "ground_state": {"method": "r²SCAN", "program": "dft", "energy_above_hull_meV_per_atom": 71, "magnetic_order": "none"}, "notes_on_the_results": {"notes": ["The free electrons' plasma energy is 4.20 eV (3.8 across c and 4.9 along c). The plasmon is given for light polarised along c, where the crystal conducts best. With the transitions between bands, the lowest plasmon lies at 10.69 eV, where that polarisation's ε₁ rises through zero and ε₂, with the free electrons' part, is 1.3.", "For light polarised along c, the ε₂ of the transitions between bands is already over 1 at 0.3 eV, the lowest energy that is looked at, so no onset is given. A clear window, in which it stays under 1 just above the plasmon, is looked for only where the plasmon lies under 5 eV.", "The absorption of a small sphere of it in water has no strong, clear peak between 0.5 and 5 eV, but rises to 93 μm² per μm³ by 5 eV. The sphere's plasmon needs ε₁ near −3.5 and a small ε₂."]}, "run_times": {"this_property": ["r²SCAN single point with independent-particle optics (14 atoms, 180 k-points, 45-point k-mesh for the optics, 216 bands, k·p interpolation between the k-points): 2.8 min on 4 vCPUs (Intel Xeon)."]}}